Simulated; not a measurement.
{"formula": "RaHfS3", "space_group": "Pm-3m", "property": "Bader charges", "method": {"name": "r²SCAN+rVV10, with Bader's analysis of the density", "program": "our DFT code", "known_error": "In our tests on over 100 crystals, our DFT code's and VASP's mean charges of an element differed by 0.01 e in the median, and by about 0.3 e at most, in perchlorates, where our DFT code's match a calculation with all the electrons."}, "notes": ["A Bader charge is not an oxidation state: in a salt it's usually smaller, and in an alloy it also counts how the atoms share the space.", "Our own script averages the atoms' charges, and gives any maximum of the density on a bond between two like atoms of a non-metal or metalloid to those atoms.", "The values leave out spin–orbit coupling.", "The remaining notes are on the crystal's structure and ground state.", "Nearly all the compounds of Ra from which the hull is built are copies of like elements' compounds, so a missing competing phase is likelier than usual.", "With spin–orbit coupling a gap in r²SCAN+rVV10 is usually too narrow, so it needn't be nearer the real one than the gap without."], "caution": "The crystal's structure or ground state is in some doubt; see the notes after the results.", "structure": {"cell": {"a": 5.003}, "sites": [["Ra", "1a", 0, 0, 0], ["Hf", "1b", 0.5, 0.5, 0.5], ["S", "3c", 0, 0.5, 0.5]], "relaxed_in": "r²SCAN+rVV10", "starting_structure": "a calculated one, made by putting other elements into a structure from the Materials Project or the Crystallography Open Database, with its cell estimated from like compounds, by learned potentials and a fit to DFT's volumes"}, "values": {"mean_charges_e": {"Ra": 1.59, "Hf": 2.26, "S": -1.28}, "mean_basin_volumes_Å3": {"Ra": 30.1, "Hf": 11.8, "S": 27.8}}, "ground_state": {"method": "r²SCAN+rVV10", "program": "our DFT code", "energy_above_hull_meV_per_atom": 0, "magnetic_order": "none"}, "notes_on_the_results": {"notes": ["The remaining notes are on the crystal's structure and ground state.", "The crystal's relaxation began in space group Amm2 with 5 atoms in the primitive cell, and ended within 0.03 Å of the higher symmetry of space group Pm-3m.", "At its size, the gap in r²SCAN+rVV10 is typically 20 to 40% too narrow, by our tests, and can be under half the real one."]}, "run_times": {"this_property": ["Our DFT code, r²SCAN+rVV10 single point with Bader charges (5 atoms, 288 k-points): 9 s on 4 vCPUs (AMD EPYC)."]}}